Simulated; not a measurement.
{"formula": "LaAsO4", "space_group": "I4_1/a", "property": "point defect", "of": {"defect": "F on O's site"}, "method": {"name": "r²SCAN supercell at one k-point, searched from several starting structures in PBEsol, corrected for its size, and set against HSE06's band edges", "program": "VASP 6.6.1, with our DFT code for the band edges and the permittivity, and pydefect 0.10.1 for the correction"}, "notes": ["Charges from +1 to −1 were calculated, in a supercell of 60 atoms whose images lie 10.1 Å apart. There, at one mean-value k-point, away from Γ, VASP relaxed ten defect structures with PBEsol, and then, with r²SCAN, the best at each charge that the defect held. A relaxation stops, often at its first step in the second functional, once it is predicted to gain under 4 meV more in the first or 8 meV in the second, and that gain is counted. One that runs out of steps may have up to 50 meV left. The size correction (after Kumagai and Oba) uses a static permittivity of 12.6 to 15.5 by axis.", "The remaining notes are on the crystal's structure and ground state.", "A real form can lie above another if it is made at high pressure or temperature. DFT can also misrank two forms, as r²SCAN puts rutile above anatase, and hcp Co above bcc.", "The gap in r²SCAN is typically 20 to 30% too narrow, by our tests."], "caution": "Some of these results are doubtful; see the notes after them.", "values": {"host_band_gap_eV": 6.28, "stable_charges": [1, -1], "transition_levels": [{"charges": "+1/-1", "above_valence_band_eV": 3.42, "below_conduction_band_eV": 2.85}], "formation_energy_with_fermi_level_at_valence_band_top_eV": {"+1": -1.9, "0": 1.75, "-1": 4.94}, "formation_energy_with_fermi_level_in_mid_gap_eV": 1.23, "growth_for_these_energies": {"favours_the_defect": "most", "chemical_potentials_from_elements_at_0_K_eV": {"F": -3.61, "O": -2.09}, "in_equilibrium_with": ["solid As₂O₃ from the Materials Project", "solid LaF₃ from the Materials Project", "solid La₂As₄O₉ (structure by analogy)"]}, "capture_of_a_carrier": {"charge_before": -1, "captures": "hole", "zero_phonon_line_eV": 3.19, "relaxation_energy_eV": 1.27, "mean_phonon_energy_meV": 62, "huang_rhys_factor": 20.5, "classical_barrier_to_nonradiative_capture_eV": 0.72, "emission_peak_if_radiative_eV": 1.91, "emission_width_at_300_K_eV": 0.73}}, "structure": {"origin_choice": 2, "cell": {"a": 5.189, "c": 11.881}, "sites": [["La", "4a", 0, 0.25, 0.125], ["As", "4b", 0, 0.25, 0.625], ["O", "16f", 0.129, 0.0061, 0.7014]], "relaxed_in": "r²SCAN", "starting_structure": "a calculated one from the Materials Project"}, "ground_state": {"method": "r²SCAN", "program": "our DFT code", "energy_above_hull_meV_per_atom": 8, "magnetic_order": "none"}, "notes_on_the_results": {"notes": ["Aligned by the mean electrostatic potential, HSE06's valence-band top lies 0.80 eV below r²SCAN's, and its conduction-band bottom 0.52 eV above r²SCAN's, whose gap is 4.96 eV with the supercell's settings. Unless it is said below, a deep level stays put while those edges move, so its depth changes by that edge's shift.", "The level (+1/−1) takes more than one electron at once (negative U), and there the charge 0 lies 0.23 eV higher.", "At a charge of +1, it has 1 As at 1.85 Å and 2 La at 2.68 to 2.74 Å, where O had 1 As at 1.70 Å and 2 La at 2.51 to 2.54 Å. At a charge of −1, it has 2 La at 2.27 to 2.29 Å, 2 O at 2.51 Å and 1 As at 2.52 Å, where O had 1 As at 1.70 Å and 2 La at 2.51 to 2.54 Å, and lies 0.9 Å off the site.", "At a charge of −1 the defect can capture a hole from the valence-band top, which frees 3.19 eV. The atoms then move, by 3.0 amu^½ Å in mass-weighted distance, and give 1.27 eV to phonons, so the emission peaks at 1.91 eV. Of that relaxation, 0.37 eV is the correction for the cell's size, mostly for the ions' polarisation beyond it. The motion and its forces are only those within the cell. By the forces that set off that motion, the phonons' mean energy is 62 meV, and so the Huang–Rhys factor is 21. That makes the band 0.66 eV wide at half its height in the cold, and 0.73 eV at 300 K. The two states' parabolas cross 0.72 eV up, which is the classical barrier to capture without light. Any error in HSE06's gap passes into these energies. This capture is at the level (0/−1), 3.19 eV above the valence-band top and 3.09 eV below the conduction-band bottom. That isn't among the levels above, since the state at a charge of 0 misses being stable by 0.23 eV where it comes nearest. In that state, with one unpaired electron and 69% of the atoms' spin on one As and two O, it has 1 As at 2.29 Å, 2 La at 2.35 to 2.38 Å and 2 O at 2.68 to 2.73 Å, where O had 1 As at 1.70 Å and 2 La at 2.51 to 2.54 Å, and lies 0.5 Å off the site. Stiff modes rule the phonons' mean energy, so the Huang–Rhys factor is a lower bound. The hole is taken from its band's edge, though by this method it first traps itself in this crystal, by 0.72 eV, which would lower the zero-phonon line by as much. In our tests in GaN, this method's emission peaks were 0.15 to 0.9 eV too low.", "Much of the conduction-band bottom lies on La, whose 4f levels r²SCAN misplaces, so the defect's levels are less sure than usual.", "F₂ and O₂ are taken as no richer than at 1000 K and 1 bar, and all else is at 0 K. With the Fermi level less than 1.90 eV above the valence-band top, or less than 1.33 eV below the conduction-band bottom, its energy is below zero, so it would form until it had pushed the Fermi level back.", "Only the nearest neighbours are listed, so longer bonds may be left out. HSE06 often makes so wide a gap too narrow, by a few tenths of an eV or, in the widest, by over 2 eV, so levels may lie further from one edge or both than is given, and one just inside the true gap may be missed. The edges' error also passes into the formation energies of charged states, and of those with a shallow or localised carrier.", "The remaining notes are on the crystal's structure and ground state.", "The crystal lies 8 meV per atom above another structure of this formula, one from the Materials Project in space group P2_1/c."], "on_the_method": {"known_error": "Twenty donors' levels were 0.15 eV from measured ones on average, but the seven deeper than 0.1 eV were 0.4 off and the worst 1.4; formation energies were 0.5 eV off for Schottky and Frenkel pairs, nearly all in halides, and a like calculation of neutral oxygen vacancies was 0.8 eV off."}}, "run_times": {"this_property": ["Our DFT code, r²SCAN single point (12 atoms, 75 k-points): 8 s on 4 vCPUs (Intel Xeon).", "Our DFT code, HSE06 single point with band energies (12 atoms, 32 k-points, bands at 4 k-points): 36 s on 16 vCPUs (Intel Xeon).", "Our DFT code, r²SCAN single point with band energies (12 atoms, 128 k-points, bands at 4 k-points): 7 s on 4 vCPUs (Intel Xeon).", "Our DFT code, r²SCAN DFPT Γ-point phonons, permittivity and Born charges with their ground state (12 atoms, 75 k-points, further k-points of its own for the field's response): 13 s on 16 vCPUs (AMD EPYC).", "pydefect, finite-size charge corrections, 10 runs: 2 to 3 s each on 4 vCPUs (AMD EPYC), summing to 25 s.", "Its runs, timed or not, include those on the perfect crystal, and any on an element, but not those behind its hull of competing phases."]}}